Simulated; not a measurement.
{"formula": "Mg3FePt4", "space_group": "P4/mmm", "property": "electric field gradients and quadrupole couplings", "method": {"name": "r²SCAN", "program": "dft", "known_error": "These runs use the DFT code's usual PAW data, as the ground state did."}, "notes": ["The gradients are for atoms at rest. Vzz is the tensor's principal value of largest size. A coupling is the size of eQVzz/h, for the isotope's tabulated quadrupole moment Q (Stone, IAEA, INDC(NDS)-0833, 2021). A site's number counts its element's sites in the structure's order.", "Spin–orbit coupling is left out, which can move the gradients at and beside Pt. In our tests it moved some heavy elements' by next to nothing, and Bi's in Bi₂Se₃ by over half.", "The gradients are those of the magnetic state, whose order, uneven filling of the orbitals or slight distortion can give a site a gradient or an asymmetry that the structure's symmetry forbids. Where it makes a site's atoms differ, the largest is given. An NQR line leaves out the hyperfine field of that order, which would split it.", "The remaining notes are on the crystal's structure and ground state.", "r²SCAN puts the magnetic metals Cr, Fe and Co too low in energy beside many of their compounds, so one that has been made can seem unstable, most of all where that element is among its competing phases.", "r²SCAN can give a metal moments that are too large, or that the real one lacks, and can choose the wrong order."], "caution": "Some of these results are doubtful; see the notes after them.", "values": {"sites": {"Mg1": {"Vzz_1e21_V_per_m2": -0.81, "asymmetry": 0.0, "isotope": "25Mg", "quadrupole_coupling_size_MHz": 3.89, "highest_NQR_line_MHz": 1.17}, "Mg2": {"Vzz_1e21_V_per_m2": -0.69, "asymmetry": 0.0, "isotope": "25Mg", "quadrupole_coupling_size_MHz": 3.3, "highest_NQR_line_MHz": 0.989}, "Fe": {"Vzz_1e21_V_per_m2": 0.34, "asymmetry": 0.0}, "Pt1": {"Vzz_1e21_V_per_m2": 24.6, "asymmetry": 0.0, "Vzz_axis": "along c"}, "Pt2": {"Vzz_1e21_V_per_m2": 6.6, "asymmetry": 0.0, "Vzz_axis": "along c"}}}, "structure": {"cell": {"a": 2.924, "c": 14.191}, "sites": [["Mg", "1a", 0, 0, 0], ["Mg", "2g", 0, 0, 0.2529], ["Fe", "1b", 0, 0, 0.5], ["Pt", "2h", 0.5, 0.5, 0.1264], ["Pt", "2h", 0.5, 0.5, 0.385]], "relaxed_in": "r²SCAN", "starting_structure": "a calculated one from the Alexandria database"}, "ground_state": {"method": "r²SCAN", "program": "dft", "energy_above_hull_meV_per_atom": 19, "magnetic_order": "antiferromagnetic"}, "notes_on_the_results": {"notes": ["By Löwdin's projections in the DFT code, Pt1's d orbitals hold 9.40 electrons, and dxy + dx²−y² − (dxz + dyz)/2 − dz² is −0.08, with z along the axis of Vzz; Pt2's d orbitals hold 9.22 electrons, and dxy + dx²−y² − (dxz + dyz)/2 − dz² is −0.09, with z along the axis of Vzz. These counts move charge from anions to cations, so they compare only between sites with like neighbours, and to about 0.03 electron. A positive imbalance makes Vzz more positive, but uneven p orbitals, which aren't counted, often outweigh it.", "The gradient at Pt1 and Pt2 is what is left of large parts that cancel.", "At Mg1, Mg2 and Fe, a coarser mesh of k-points may change the gradient by up to a quarter, or by 0.04 × 10²¹ V/m² where it is small.", "We haven't compared a gradient at Pt1 and Pt2 with measurement, so the known error doesn't cover it."]}, "run_times": {"this_property": ["r²SCAN single point with electric field gradients (16 atoms, 900 k-points, spin-polarised): 1.9 min on 16 vCPUs (Intel Xeon).", "r²SCAN single point with electric field gradients on a coarser k-mesh as a check (16 atoms, 392 k-points, spin-polarised): 2.0 min on 4 vCPUs (Intel Xeon).", "r²SCAN single point (16 atoms, 392 k-points, spin-polarised): 41 s on 16 vCPUs (AMD EPYC).", "Together these used 48 vCPU-minutes."]}}